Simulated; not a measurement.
{"formula": "Cu2GeS3", "space_group": "Imm2", "property": "point defect", "of": {"defect": "Mn on Cu's site"}, "method": {"name": "r²SCAN supercell at one k-point, searched from several starting structures in PBEsol, corrected for its size, and set against HSE06's band edges", "program": "VASP 6.6.1, with our DFT code for the band edges and the permittivity, and pydefect 0.10.1 for the correction", "known_error": "Twenty-nine levels of Ti to Cu, nearly all in tetrahedral semiconductors, were 0.2 eV from measured ones on average, but both in gaps of over 3.5 eV were 0.8 too high; formation energies were 0.5 eV off for Schottky and Frenkel pairs, nearly all in halides, and a like calculation of neutral oxygen vacancies was 0.8 eV off; those tests had no host whose gap r²SCAN closes."}, "notes": ["Charges from +4 to 0 were calculated, in a supercell of 54 atoms whose images lie 11.1 Å apart. There, at one mean-value k-point, away from Γ, VASP relaxed 23 defect structures with PBEsol, and then, with r²SCAN, the best at each charge that the defect held. A relaxation stops, often at its first step in the second functional, once it is predicted to gain under 4 meV more in the first or 8 meV in the second, and that gain is counted. One that runs out of steps may have up to 50 meV left. The size correction (after Kumagai and Oba) uses a static permittivity of 9.1 to 12.6 by axis, from our DFT code's perturbation theory with r²SCAN. That functional gives this crystal next to no gap, so the permittivity is a rough one, from a coarse k-mesh that avoids the points of high symmetry, and with the response to a field in HSE06.", "Where Mn has a partly filled d or f shell, its levels are less sure, since r²SCAN misplaces such a shell.", "Only the nearest neighbours are listed, so longer bonds may be left out.", "The remaining notes are on the crystal's structure and ground state.", "r²SCAN puts Cu's and Ag's filled d levels too high, so such a compound's gap is typically 0.6 to 1.1 eV too narrow, and can close."], "caution": "Some of these results are doubtful; see the notes after them.", "structure": {"cell": {"a": 3.748, "b": 11.105, "c": 5.277}, "sites": [["Cu", "4d", 0, 0.3334, 0], ["Ge", "2a", 0, 0, 0.0304], ["S", "2b", 0, 0.5, 0.2591], ["S", "4d", 0, 0.1678, 0.2562]], "relaxed_in": "r²SCAN", "starting_structure": "a calculated one from the Materials Project"}, "values": {"host_band_gap_eV": 0.65, "stable_charges": [1, 0], "further_charges_may_be_stable": true, "transition_levels": [{"charges": "+1/0", "above_valence_band_eV": null, "below_conduction_band_eV": null}], "formation_energy_with_fermi_level_at_valence_band_top_eV": {"+1": 0.12, "0": null}, "formation_energy_with_fermi_level_in_mid_gap_eV": 0.45, "growth_for_these_energies": {"favours_the_defect": "most", "chemical_potentials_from_elements_at_0_K_eV": {"Mn": -1.64, "Cu": -0.35}, "in_equilibrium_with": ["the phases into which the crystal would decompose, in its place", "elemental Ge", "solid GeS₂ from the Materials Project", "solid Cu₅Ge₂S₇ (structure by analogy)", "solid Mn₂GeS₄"]}, "unpaired_electrons": {"+1": 5}}, "ground_state": {"method": "r²SCAN", "program": "our DFT code", "energy_above_hull_meV_per_atom": 11, "magnetic_order": "none"}, "notes_on_the_results": {"notes": ["Aligned by the mean electrostatic potential, HSE06's valence-band top lies 0.62 eV below r²SCAN's, and its conduction-band bottom 0.04 eV above r²SCAN's, whose bands overlap by 0.02 eV with the supercell's settings. Since its bands meet or nearly do, r²SCAN's edges needn't be the same states as HSE06's, so whatever rests on them is rough. Unless it is said below, a deep level stays put while those edges move, so its depth changes by that edge's shift.", "The level (+1/0) isn't given: a further electron may well be held like the one before it, but this method can't show how deeply. It isn't known whether the defect can turn negative.", "At a charge of +1, with five unpaired electrons and 94% of the atoms' spin on one Mn, it has 4 S at 2.38 to 2.44 Å, where Cu had 4 S at 2.27 to 2.30 Å.", "These energies put the crystal 11 meV per atom above its competing phases of other formulas, which is within the functional's error, so it is taken as level with them, which narrows the chemical potentials' range or fixes them.", "These further numbers aren't settled. By r²SCAN's own states, at +1 and 0, (+1/0) lies 0.06 eV inside the conduction band.", "These numbers aren't settled, and are only for information. With the Fermi level at the valence-band top, the formation energy came out at 0.75 eV or less at a charge of 0. A bound isn't a run's energy, but that of the next charge with a weakly bound carrier added.", "Elemental Mn is taken as antiferromagnetic, body-centred cubic δ-Mn. That came out below α-Mn, the real form at room temperature, in the collinear magnetic orders that we calculated.", "Another form of this crystal is 2 meV per atom lower, so this one may be unstable to a distortion that this supercell can't hold."]}, "run_times": {"this_property": ["Our DFT code, r²SCAN single point (6 atoms, 72 k-points): 6 s on 4 vCPUs (AMD EPYC).", "Our DFT code, HSE06 single point with band energies, 2 runs (6 atoms, 135 k-points): 45 s (bands at 2 k-points) and 61 s (bands at 4 k-points) on 16 vCPUs (AMD EPYC).", "Our DFT code, HSE06 single point (6 atoms, 135 k-points): 24 s on 16 vCPUs (AMD EPYC).", "Our DFT code, r²SCAN single point with band energies (6 atoms, 243 k-points, bands at 4 k-points): 8 s on 4 vCPUs (AMD EPYC).", "Our DFT code, r²SCAN DFPT permittivity and Born charges with their ground state, stopped by an error (6 atoms, 72 k-points): 63 s on 16 vCPUs (AMD EPYC).", "Our DFT code, HSE06 DFPT permittivity and Born charges with their ground state (6 atoms, 72 k-points): 11 min on 16 vCPUs (AMD EPYC).", "Our DFT code, r²SCAN DFPT Γ-point phonons with their ground state (6 atoms, 72 k-points): 5.8 min on 4 vCPUs (AMD EPYC).", "pydefect, finite-size charge corrections, 17 runs: 2 to 4 s each on 4 vCPUs, summing to 40 s.", "Its runs, timed or not, include those on the perfect crystal, and any on an element, but not those behind its hull of competing phases."]}}